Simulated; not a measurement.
{"formula": "SeS2", "space_group": "C2", "property": "relaxed structure and formation energy", "method": {"name": "r²SCAN+rVV10", "program": "dft", "known_error": "On crystals of molecules or chains in our tests, it missed measured formation enthalpies by 0.07 eV per atom and volumes by 3% on average. Its competing phases and elements may have used one too. Put on one zero, their energies agreed within 0.13 meV per atom in nine of ten, but about one magnetic run in fifty ended in another state."}, "notes": ["The hull is built from a list of measured and predicted phases of these elements, in the same method. Most of those were relaxed by a learned potential and then loosely by DFT, which in a few left the potential's cell as it was.", "The formation energy is relative to trigonal Se and orthorhombic S₈.", "The gap in r²SCAN+rVV10 is typically 20 to 30% too narrow, by our tests."], "values": {"formation_energy_eV_per_atom": 0.049, "energy_above_hull_meV_per_atom": 49, "cohesive_energy_eV_per_atom": 2.9, "band_gap_eV": 1.68, "gap_is_direct": false, "least_direct_gap_eV": 2.01, "density_g_per_cm3": 3.12, "volume_Å3_per_atom": 25.37, "magnetic_order": "none", "dimensions_of_bonding": 1, "is_polar": true, "nearest_neighbours_Å": {"S–S": 2.06, "Se–S": 2.24}, "neighbours": {"Se": "2 S at 2.24 Å (103° apart)", "S": "1 S at 2.06 Å and 1 Se at 2.24 Å (S–S–Se 105°)"}, "lowest_mixture_of_other_formulas": [{"formula": "S", "share_of_atoms": 0.667}, {"formula": "Se", "share_of_atoms": 0.333}], "energy_above_that_mixture_meV_per_atom": 49}, "structure": {"cell": {"a": 7.698, "b": 4.287, "c": 4.612, "beta": 90.78}, "sites": [["Se", "2a", 0, 0, 0], ["S", "4c", 0.0955, 0.3271, 0.3458]], "relaxed_in": "r²SCAN+rVV10", "before_relaxation": {"source": "a calculated one from the Alexandria database", "space_group": "C2", "cell": {"a": 9.044, "b": 4.643, "c": 4.619, "beta": 90.74}, "sites": [["Se", "2a", 0, 0, 0], ["S", "4c", 0.0815, 0.3014, 0.3465]]}}, "notes_on_the_results": {"notes": ["DFT reaches this structure both by itself and after a learned potential has taken the relaxation's first steps. No distortion of lower symmetry was looked for, except any that an order of spins or orbitals brings, so the crystal may be unstable against one.", "The strongest bonds, judged by their lengths, form chains, and the shortest contact between those is Se–S at 3.37 Å.", "Another structure of this formula, one from Alexandria in space group P1, lies 4 meV per atom below the crystal, which counts as a tie, and its volume is about 8% larger.", "No moments survive from a start with parallel spins.", "The band gap is indirect, from the zone-boundary point k = (0.5, 0.5, −0.5) to the zone-boundary point k = (0, 0, 0.5). The least direct gap lies at a point near k = (0.78, 0.41, −0.49). Here k is in the reciprocal axes of the conventional cell."]}, "run_times": {"relaxation_and_ground_state": ["The learned potential PET-MAD, first guess at the structure, which DFT may not use (3 atoms): 13 s on 4 vCPUs (Intel Xeon).", "r²SCAN+rVV10 single point, 2 runs (3 atoms, spin-polarised): 8 s (90 k-points) and 13 s (5×5×5 k-mesh) on 4 vCPUs.", "r²SCAN+rVV10 relaxation, 4 runs (3 atoms): from 7 s (120 k-points, 3 steps) to 17 s (5×5×5 k-mesh, 11 steps) on 4 vCPUs (AMD EPYC), summing to 45 s.", "r²SCAN+rVV10 relaxation (3 atoms, 480 k-points, 6 steps): 8 s on 16 vCPUs (AMD EPYC).", "r²SCAN+rVV10 single point with band energies, 3 runs (3 atoms, 120 k-points): from 8 s (bands at 15 k-points) to 15 s (bands at 206 k-points) on 4 vCPUs (Intel Xeon), summing to 32 s.", "Together these used 9.5 vCPU-minutes."]}}